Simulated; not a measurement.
{"formula": "PbSnS3", "space_group": "Pnma", "property": "Seebeck coefficient against doping and temperature", "of": {"carriers": "electrons"}, "method": {"name": "Boltzmann equation at a constant relaxation time, on r²SCAN's bands with spin–orbit coupling and without rVV10", "program": "The DFT code and BoltzTraP2 26.3.1", "known_error": "In our only tests with gaps over 1 eV in r²SCAN, on three oxides and TiCoSb, whose gaps reach 2.2 eV, it fell short of all 14 measured coefficients, typically by a third. Our checks add no k-points between the lines that a note describes, so a value can occasionally be off by several times what they show, above all where many bands cross near an edge, as in a supercell."}, "notes": ["Each mass is that of one parabolic band with as many electrons and the same conductivity or Seebeck coefficient. Those are of the electrons alone, and count the undoped crystal's own among them.", "The values without an axis are for grains of all orientations side by side.", "While one sign of carrier conducts, the coefficient depends on how the relaxation time changes with energy, and not on its length. The second set of values has scattering in proportion to the density of states, which in doped crystals missed measurements by more, nearly always falling short, and sometimes had the wrong sign.", "The highest power factor is sought among the dopings of 10¹⁷ to 10²¹ per cm³ that give the coefficient the carriers' own sign, and leave the Fermi level within 0.5 eV of the gap.", "Doping only moves the Fermi level in the static crystal's bands, which is crude at 10²¹ per cm³. Phonon drag and polarons are left out, and whether the crystal can be so doped or so heated isn't calculated."], "caution": "Some of these results are doubtful; see the notes after them.", "values": {"net_doping_per_cm3": [1e+18, 1e+19, 1e+20, 1e+21], "seebeck_coefficient_microvolt_per_K": {"300 K": [-569, -372, -193, -56], "600 K": [-666, -469, -274, -96], "900 K": [-682, -510, -313, -121]}, "seebeck_coefficient_with_scattering_by_density_of_states_microvolt_per_K": {"300 K": [-494, -298, -123, -46], "600 K": [-606, -409, -221, -78], "900 K": [-618, -466, -273, -99]}, "seebeck_coefficient_by_axis_microvolt_per_K": {"a": {"300 K": [-631, -437, -270, -88], "600 K": [-742, -544, -345, -139], "900 K": [-660, -569, -371, -163]}, "b": {"300 K": [-566, -370, -188, -55], "600 K": [-662, -464, -270, -94], "900 K": [-683, -507, -310, -120]}, "c": {"300 K": [-566, -370, -191, -46], "600 K": [-658, -460, -266, -83], "900 K": [-688, -498, -300, -105]}}, "conductivity_over_relaxation_time_1e18_per_ohm_m_s": {"300 K": [0.047, 0.47, 4.5, 38], "600 K": [0.041, 0.41, 4.1, 35], "900 K": [0.038, 0.37, 3.6, 32]}, "conductivity_over_relaxation_time_by_axis_1e18_per_ohm_m_s": {"a": {"300 K": [0.0056, 0.056, 0.61, 12], "600 K": [0.0091, 0.091, 0.96, 13], "900 K": [0.012, 0.11, 1.2, 13]}, "b": {"300 K": [0.078, 0.78, 7.5, 58], "600 K": [0.066, 0.66, 6.4, 54], "900 K": [0.06, 0.58, 5.7, 49]}, "c": {"300 K": [0.058, 0.58, 5.5, 43], "600 K": [0.049, 0.49, 4.8, 38], "900 K": [0.043, 0.42, 4.1, 34]}}, "undoped_seebeck_coefficient_microvolt_per_K": {"600 K": -142, "900 K": -106}, "undoped_seebeck_coefficient_with_scattering_by_density_of_states_microvolt_per_K": {"600 K": 194, "900 K": 171}, "undoped_seebeck_coefficient_by_axis_microvolt_per_K": {"a": {"600 K": 772, "900 K": 443}, "b": {"600 K": -271, "900 K": -169}, "c": {"600 K": -794, "900 K": -561}}, "undoped_conductivity_over_relaxation_time_1e18_per_ohm_m_s": {"600 K": 0.00012, "900 K": 0.0091}, "undoped_conductivity_over_relaxation_time_by_axis_1e18_per_ohm_m_s": {"a": {"600 K": 9e-05, "900 K": 0.0072}, "b": {"600 K": 0.00017, "900 K": 0.013}, "c": {"600 K": 9.3e-05, "900 K": 0.0069}}, "undoped_carriers_of_each_sign_per_cm3": {"600 K": 1600000000000000.0, "900 K": 1.3e+17}, "fermi_level_above_the_conduction_band_bottom_eV": {"300 K": [-0.1, -0.04, 0.03, 0.17], "600 K": [-0.27, -0.15, -0.02, 0.16], "900 K": [-0.46, -0.28, -0.09, 0.14]}, "conductivity_mass_in_electron_masses": {"300 K": [0.6, 0.6, 0.62, 0.75], "600 K": [0.68, 0.68, 0.69, 0.8], "900 K": [0.76, 0.76, 0.77, 0.88]}, "seebeck_mass_in_electron_masses": {"300 K": [1.8, 1.8, 1.9, 1.9], "600 K": [1.9, 1.9, 1.9, 1.7], "900 K": [1.8, 1.8, 1.7, 1.5]}, "highest_power_factor_over_relaxation_time_1e10_W_per_m_K2_s": {"300 K": 19, "600 K": 41, "900 K": 54}, "doping_at_that_power_factor_per_cm3": {"300 K": 3e+20, "600 K": 4e+20, "900 K": 5e+20}, "seebeck_coefficient_at_that_power_factor_microvolt_per_K": {"300 K": -127, "600 K": -164, "900 K": -178}, "gap_of_these_bands_eV": 1.19}, "structure": {"cell": {"a": 8.783, "b": 3.811, "c": 14.06}, "sites": [["Pb", "4c", -0.0054, 0.25, 0.1729], ["Sn", "4c", 0.1683, 0.25, 0.552], ["S", "4c", 0.0181, 0.25, 0.3947], ["S", "4c", 0.1598, 0.25, 0.9928], ["S", "4c", 0.2852, 0.25, 0.7132]], "relaxed_in": "r²SCAN+rVV10", "starting_structure": "a calculated one from the Materials Project"}, "ground_state": {"method": "r²SCAN+rVV10", "program": "dft", "energy_above_hull_meV_per_atom": 0, "magnetic_order": "none"}, "notes_on_the_results": {"notes": ["The undoped crystal's own electrons and holes change the coefficient by 10 μV/K or more up to 10¹⁸ per cm³ at 900 K, and the second set's often at heavier doping and lower temperature too. Those values hang on the gap, and on giving electrons and holes the same relaxation time. r²SCAN usually makes a gap too narrow. HSE06 gives these bands a gap of 1.56 eV.", "The bands have a gap of 1.19 eV, against a gap of 1.22 eV without spin–orbit coupling.", "The sums count the calculated bands' states within 1.2 eV of the band edges, with BoltzTraP2's limit on the Fermi function's argument (fd._FD_XMAX) set to 60. For the second set, our script finds the mean squared velocity at each energy in bins of 0.005 meV, on up to eight randomly shifted k-meshes.", "BoltzTraP2 interpolated the bands from 881 k-points that symmetry leaves distinct, and misses further points near the edges by about 1 meV. The crystal's lattice planes lie up to 14.1 Å apart, so each k-point near a band edge was put on a line of 16 across the zone, at right angles to those planes. As a check, the sums were repeated with lines of half as many, and with a Fourier series that is smoother from one line to the next, each time with other random shifts. That changes the given tables of Seebeck coefficients and conductivities by 2% or less, with a coefficient's size taken as at least 86 μV/K and at most 500.", "The undoped values hang on the gap, and the coefficient above all on the assumption that electrons and holes have the same relaxation time. At 600 and 900 K the two sets disagree even in its sign, so the bands alone don't settle it. At 600 K they hold only for a perfect crystal, since a real one's defects can outnumber so few carriers. At 300 K so few carriers cross the gap that they aren't given.", "The remaining notes are on the crystal's structure and ground state.", "Learned potentials relaxed some other structures of this formula and put them higher, and DFT didn't calculate them, so one may still be lower.", "Spin–orbit coupling narrows the gap in r²SCAN+rVV10 little, if at all. In our tests on such compounds of Pb, Bi or Po, that gap was typically 20 to 30% narrower than HSE06's, which may itself be too wide."]}, "run_times": {"this_property": ["r²SCAN single point, 2 runs (20 atoms): 19 s (20 k-points) and 36 s (84 k-points) on 4 vCPUs (AMD EPYC).", "r²SCAN single point with band energies, 3 runs (20 atoms, 20 k-points): from 9 s (bands at 30 k-points) to 20 s (bands at 92 k-points) on 16 vCPUs (AMD EPYC), summing to 40 s.", "r²SCAN single point with band energies (20 atoms, 20 k-points, bands at 18 k-points): 19 s on 4 vCPUs (AMD EPYC).", "r²SCAN+SOC single point with band energies, 4 runs (20 atoms, 20 k-points): from 15 s (bands at 14 k-points) to 1.9 min (bands at 169 k-points) on 16 vCPUs, summing to 3.9 min.", "r²SCAN+SOC single point with band energies, 3 runs (20 atoms, 20 k-points, bands at 202 k-points): 96 s to 5.4 min each on 16 vCPUs (Intel Xeon), summing to 11 min.", "BoltzTraP2, band interpolation and Boltzmann transport, 3 runs (20 atoms, 20 bands): from 18 s (470 irreducible k-points) to 22 s (881 irreducible k-points) on 4 vCPUs, summing to 62 s.", "Together these used 4.4 vCPU-hours."]}}